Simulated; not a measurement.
{"formula": "Rb12O5F2", "space_group": "C2/m", "property": "Bader charges", "method": {"name": "r²SCAN+rVV10, with Bader's analysis of the density", "program": "our DFT code", "known_error": "In our tests on over 100 crystals, our DFT code's and VASP's mean charges of an element differed by 0.01 e in the median, and by about 0.3 e at most, in perchlorates, where our DFT code's match a calculation with all the electrons."}, "notes": ["Sites are numbered by element in the order of the structure's list, and are given only where an element's atoms differ by 0.05 e or more.", "A Bader charge is not an oxidation state: in a salt it's usually smaller, and in an alloy it also counts how the atoms share the space.", "Our own script averages the atoms' charges, and gives any maximum of the density on a bond between two like atoms of a non-metal or metalloid to those atoms.", "The remaining notes are on the crystal's structure and ground state.", "The gap in r²SCAN+rVV10 is typically 20 to 30% too narrow, by our tests."], "structure": {"cell": {"a": 15.714, "b": 7.074, "c": 9.089, "beta": 106.2}, "sites": [["Rb", "4i", 0.0508, 0, 0.2984], ["Rb", "4i", 0.5002, 0, 0.7182], ["Rb", "8j", 0.1555, 0.253, 0.059], ["Rb", "8j", 0.181, 0.2625, 0.6095], ["O", "2a", 0, 0, 0], ["O", "4i", 0.3019, 0, 0.1497], ["O", "4i", 0.3207, 0, 0.6566], ["F", "4h", 0, 0.2318, 0.5]], "relaxed_in": "r²SCAN+rVV10", "starting_structure": "a calculated one from the Alexandria database"}, "values": {"mean_charges_e": {"Rb": 0.77, "O": -1.5, "F": -0.88}, "charges_of_unlike_sites_e": {"Rb1": 0.8, "Rb2": 0.8, "Rb3": 0.75, "Rb4": 0.77}, "mean_basin_volumes_Å3": {"Rb": 27.5, "O": 23.0, "F": 16.7}}, "ground_state": {"method": "r²SCAN+rVV10", "program": "our DFT code", "energy_above_hull_meV_per_atom": 54, "magnetic_order": "none"}, "run_times": {"this_property": ["Our DFT code, r²SCAN+rVV10 single point with Bader charges (19 atoms, 96 k-points): 16 s on 16 vCPUs (Intel Xeon)."]}}